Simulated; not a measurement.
{"formula": "Ca2ScUS6", "space_group": "P2_1/c", "property": "altermagnetism and spin splitting", "method": {"name": "r²SCAN", "program": "dft", "known_error": "Its classing of a given order agreed with a second analysis for all 137 antiferromagnets in our tests, so it is as sure as the calculated order and structure."}, "notes": ["In the calculated order, spins are opposed in all of the U–U pairs at 6.62 Å and in none at 6.86 Å. The real crystal's pattern can be another.", "The values leave out spin–orbit coupling.", "The remaining notes are on the crystal's structure and ground state.", "A partly filled 5f shell has several states in r²SCAN, and a calculation can end in one that is up to 0.1 eV per atom above the lowest, with another gap and another ranking of the magnetic orders.", "The moments on uranium are the spins alone, without the orbital moment, which opposes the spin and is usually as large or larger. The real moments on uranium, and their order, may be quite different, or they may vanish.", "r²SCAN puts the filled 5f levels of uranium too high and the empty ones too low, so the real gap may be much wider than r²SCAN's.", "With spin–orbit coupling a gap in r²SCAN is usually too narrow, so it needn't be nearer the real one than the gap without.", "r²SCAN can choose the wrong magnetic order, or give one to a crystal that really has none."], "caution": "The crystal's structure or ground state is in some doubt; see the notes after the results.", "values": {"is_altermagnet": false, "largest_spin_moment_within_a_sphere_μB": 1.18, "best_other_order_less_best_altermagnet_meV_per_magnetic_atom": -0.9}, "structure": {"cell": {"a": 6.622, "b": 7.151, "c": 11.704, "beta": 123.64}, "sites": [["Ca", "4e", 0.2141, 0.0893, 0.7463], ["Sc", "2a", 0, 0, 0], ["U", "2d", 0.5, 0, 0.5], ["S", "4e", 0.1182, 0.1923, 0.4352], ["S", "4e", 0.2475, 0.6896, 0.4332], ["S", "4e", 0.3753, 0.0414, 0.2473]], "relaxed_in": "r²SCAN", "starting_structure": "a calculated one from the Alexandria database"}, "ground_state": {"method": "r²SCAN", "program": "dft", "energy_above_hull_meV_per_atom": 26, "magnetic_order": "antiferromagnetic"}, "notes_on_the_results": {"notes": ["It isn't an altermagnet, since a translation takes one spin's atoms to the other's, which makes the two spins' bands the same at every k-point. Of the orders that were searched, the best altermagnet lies 0.9 meV per U higher. That compares the best order of each sort on the structure and k-points of the search's rougher runs, and so leaves out what each gains by relaxing.", "The remaining notes are on the crystal's structure and ground state.", "The ground state's band edges weren't searched for again with spin–orbit coupling, so its gap with that may be too wide."]}}